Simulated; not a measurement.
{"defect": "a regular N atom, as a place where a carrier may trap itself", "place": "3.1 Å into the amorphous Si₃N₄ from interface 1, Si₃N₄ under SiO₂", "stack": "SiO₂ on Si₃N₄", "series": ["regular sites of one stack as traps, in a stack of SiO₂ on Si₃N₄"], "model": "The clean cell has 264 atoms and is 11.3 × 11.3 Å in the plane. It repeats 14 Å of amorphous Si₃N₄ and 12 Å of amorphous SiO₂, with no vacuum. The two glasses are one small, fully bonded network, of about 2.8 g/cm³ in the nitride and 2.3 in the oxide. 7% of the nitride's atoms are H, which its band edges and permittivity leave out. The cell is one of 48 networks that were annealed by switching bonds under a model of springs, with 11 H atoms on chosen sorts of site. The learned potential PET-MAD relaxed the lowest, and r²SCAN chose among eight for a low energy, a clean gap and a usual density. The cell was aged until 47 anneals and pushes with PET-MAD proposed nothing that r²SCAN put 0.01 eV lower. r²SCAN then relaxed its atoms and its period. A real interface has many local structures, and this is only one.", "method": "Plane-wave PAW DFT in our DFT code, with waves that fade out about a cutoff of 510 eV and end at 561, the one k-point (¼, ¼, ¼) and 0.01 eV of Gaussian smearing. The meta-GGA r²SCAN and the screened hybrid HSE06 each relaxed all the atoms, at a fixed lattice. The learned potential PET-MAD, which knows no charge, relaxed 42 starts near this site and proposed 6 forms. Rough neutral single points, and then the relaxed states' orbitals, suggested which charges could be stable with the Fermi level between about -0.2 and 4.7 eV on HSE06's scale below. No charge past ±4 was tried, nor past ±2 in a cell that differs from the clean one only by an O atom or an added H. r²SCAN relaxed the likeliest forms, and some that were built by rule, with the charge +2, +1, 0, −1 or −2. In each charge that it held, it also relaxed any new form among the lowest two that another learned potential found from those forms and 32 or more distortions. That search had two rounds, whose starts and forms are counted together, repeats included. The second had more and other distortions, and handed up to twice as many forms to r²SCAN. HSE06 relaxed the lowest of them and further starts, with the charge +1, 0, −1 or −2. Each charge's lowest state was then solved again, in every functional, with a free spin and a search for lower electronic states. A charge counts only if it stays at the defect. Its periodic images are removed by this study's own solution of Komsa and Pasquarello's model, with a Gaussian charge and a fitted dipole between layers of calculated permittivity, lined up at the far atoms. As a check, HSE06 relaxed each state again in a cell of twice the area, without that search. A layer's band edges are calculated apart, in the same functional on a k-mesh, and lined up by the potential at its inner atoms. They are the bulk material's, and lack a thin layer's confinement, though a monolayer's are those of the lone sheet. A crystal's have r²SCAN's shift from spin–orbit coupling, which nothing else has, and a glass's lie in the tails of its bands. No energy has vibrations or temperature.", "known_errors": "Against 10 measured levels of dangling bonds at Si and SiC under SiO₂, HSE06 was 0.58 eV off on average (28% of the gap). That failed our check, as it did no better between like cases than predicting no change. On Si its +1/0 levels were on average 0.31 eV too low (28%), and its 0/−1 levels 0.13 eV too high (12%). On SiC those of a C adatom over a second-layer C, which may not be the measured centre, were 2.01 eV too high (62%). Against 46 measured levels of main-group defects in bulk crystals, placed in the middle of such stacks' channels, HSE06 gave a value for 43, and was 0.13 eV off on average (7% of the gap). That missed our marks, but beat predicting no change between like cases. Against 24 measured levels of transition metals placed likewise, HSE06 was 0.18 eV off on average (13% of the gap). That passed our check. Against 9 measured levels in insulators, which are less surely assigned, HSE06 gave a value for 7, and was 0.54 eV off on average (8% of the insulator's calculated gap), mostly too low. That missed our marks, but beat predicting no change between like cases. Against 36 measured valence offsets at insulators, HSE06 was 0.73 eV off on average (36% of their size), mostly too low. That missed our marks, but beat predicting no change between like cases. HSE06's isotropic hyperfine couplings were a median of 22% from 9 measured ones. That missed our marks, but beat predicting no change between like cases. This stack's HSE06 barrier for holes from amorphous Si₃N₄ into amorphous SiO₂, as a mean over its interfaces, is 0.28 eV (11%) under one laboratory's measurement. At the nitride's K centre (a dangling bond on Si with three N behind it), HSE06 had the neutral's spin on that Si, as measured, at 6 of 6 sites, and the measured negative U at 2 of 6 sites (with no value at 1). The mean of its two levels was 1.22 eV too low (27% of the gap). This is no independent check. A 4×4 k-mesh moved r²SCAN's formation energies of seven defects by up to 0.03 eV (about 1%) in a stack on Si that is 12 Å wide, and a Si vacancy's by 0.18 eV (about 5%) in one of 11 Å. The search for forms had one round unless the method says two, and it can miss a lower one, above all in a glass. After one round, a harder search put some charge over 0.1 eV lower in r²SCAN in 18 of 70 random defects, by 0.55 eV on average (19% of those formation energies) and up to 1.3. After two, a third round did so in 8 of 50 others, by 0.47 eV on average (23% of those formation energies) and up to 1.0. A state with fewer than two unpaired electrons had our DFT code's light search for lower electronic states, and its standard one lowered none of 180 such states. In 139 defects, VASP's r²SCAN levels on the same structures differed by 0.02 eV on average (0.8% of the first layer's HSE06 gap).", "notes": ["The clean stack has this site as it stands, so the formation energies are only those of charging or reshaping it.", "A level within about 1 eV of an edge of amorphous Si₃N₄ may be that of a carrier which the glass traps by itself, beside the defect."], "conventions": "Edges, levels and orbitals count from each functional's own valence edge of amorphous Si₃N₄, where that layer comes nearest to the defect. A formation energy has the Fermi level there. Atoms keep their numbers in the clean stack. The near atoms' places count from the defect's centre, with z across the layers. Each is at its periodic image nearest that, so a bond may cross the cell's edge. An IAO charge is an atom's charge in our DFT code's intrinsic atomic orbitals. A distortion includes any shift of whole layers against each other, which so small a cell can exaggerate.", "the_site_in_the_clean_stack_in_HSE06": {"atoms": [{"atom": "N23", "bonds_angstrom": ["Si 1.760", "Si 1.819", "Si 1.896"], "bond_angles_degrees": [107.0, 112.0, 135.6], "iao_charge": -1.07}]}, "band_edges_eV": {"HSE06": {"amorphous Si₃N₄": {"valence": 0.0, "conduction": 4.44}, "amorphous SiO₂": {"valence": -2.42, "conduction": 5.06}}, "HISS": {"amorphous Si₃N₄": {"valence": 0.0, "conduction": 5.27}, "amorphous SiO₂": {"valence": -2.64, "conduction": 5.91}}, "TASK": {"amorphous Si₃N₄": {"valence": 0.0, "conduction": 4.51}, "amorphous SiO₂": {"valence": -2.35, "conduction": 6.15}}, "r²SCAN": {"amorphous Si₃N₄": {"valence": 0.0, "conduction": 3.55}, "amorphous SiO₂": {"valence": -2.19, "conduction": 4.18}}}, "lowest held charges as the Fermi level rises through the gap of amorphous Si₃N₄": {"HSE06": ["0", "−1 (with carriers in a trap beside the site)", "−2"], "HISS": ["0", "−1 (with carriers in a trap beside the site)", "−2"], "TASK": ["0", "−1 (with carriers in a trap beside the site)", "−2"], "r²SCAN": ["0", "−1 (with carriers in a trap beside the site)", "−2"]}, "HSE06's levels beyond that range, without the electronic search, eV": {"+1/0": -0.62}, "charges_tried_and_not_held": {"r²SCAN": {"+2": "a hole lay in the stack's own filled states, wholly or in part", "+1": "a hole lay in the stack's own filled states, wholly or in part"}}, "agreement_of_the_functionals": {"formation_energies_of_one_sign": "2 of 2"}, "run_times": ["r²SCAN relaxation in our DFT code (264 atoms): 37 s on 16 vCPUs (AMD EPYC).", "search of the defect's forms with the learned potential PET-MAD, 2 runs (264 atoms): 283 to 367 s each on 16 vCPUs (AMD EPYC).", "r²SCAN single point with a search for lower states in our DFT code (264 atoms): 89 s on 16 vCPUs (AMD EPYC).", "r²SCAN rough single points on the proposed forms in our DFT code (264 atoms): 78 s on 16 vCPUs (AMD EPYC 9755).", "r²SCAN relaxation in our DFT code, 15 runs (264 atoms): 8 to 30 s each on one H100.", "relaxations with a learned potential, and not DFT, 6 runs (264 atoms): 8 to 21 s each on one shared H100.", "r²SCAN single point with a search for lower states in our DFT code, 4 runs (264 atoms): 11 to 15 s each on one H100.", "HSE06 relaxation in our DFT code (264 atoms): 22 s on one H200.", "HSE06 single point with a search for lower states in our DFT code (264 atoms): 29 s on one H200.", "HSE06 relaxation in our DFT code, 7 runs (264 to 528 atoms): 13 to 61 s each on one H100.", "HSE06 single point with a search for lower states in our DFT code, 6 runs (264 atoms): 29 to 60 s each on one H100.", "HISS single point with a search for lower states in our DFT code, 3 runs (264 atoms): 42 to 43 s each on one H100.", "HISS single point with a search for lower states in our DFT code (264 atoms): 62 s on one H200.", "TASK single point with a search for lower states in our DFT code, 3 runs (264 atoms): 11 to 17 s each on one H100.", "TASK single point with a search for lower states in our DFT code (264 atoms): 92 s on 16 vCPUs (AMD EPYC).", "HSE06 relaxation in our DFT code (528 atoms): 490 s on 60 vCPUs (Intel Xeon)."]}